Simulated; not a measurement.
{"formula": "CsGeIBr2", "space_group": "P4/mmm", "property": "electric field gradients and quadrupole couplings", "method": {"name": "r²SCAN+rVV10", "program": "dft", "known_error": "In our tests on 74 crystals, 83 quadrupole couplings of various elements lay typically 10% from the measured ones, and within 25% four times in five, though small ones can be far off."}, "notes": ["The gradients are for atoms at rest. Vzz is the tensor's principal value of largest size. A coupling is the size of eQVzz/h, for the isotope's tabulated quadrupole moment Q (Stone, IAEA, INDC(NDS)-0833, 2021).", "Spin–orbit coupling is left out, which can move the gradients at and beside I. In our tests it moved some heavy elements' by next to nothing, and Bi's in Bi₂Se₃ by over half."], "caution": "The crystal's structure or ground state is in some doubt; see the notes after the results.", "structure": {"cell": {"a": 5.521, "c": 5.847}, "sites": [["Cs", "1a", 0, 0, 0], ["Ge", "1d", 0.5, 0.5, 0.5], ["I", "1c", 0.5, 0.5, 0], ["Br", "2e", 0, 0.5, 0.5]], "relaxed_in": "r²SCAN+rVV10", "starting_structure": "a calculated one from the Alexandria database"}, "values": {"sites": {"Cs": {"Vzz_1e21_V_per_m2": 1.32, "asymmetry": 0.0, "isotope": "133Cs", "quadrupole_coupling_size_MHz": 0.109, "highest_NQR_line_MHz": 0.023}, "Ge": {"Vzz_1e21_V_per_m2": -2.69, "asymmetry": 0.0, "isotope": "73Ge", "quadrupole_coupling_size_MHz": 12.7, "highest_NQR_line_MHz": 2.12}, "I": {"Vzz_1e21_V_per_m2": 46.2, "asymmetry": 0.0, "isotope": "127I", "quadrupole_coupling_size_MHz": 769, "highest_NQR_line_MHz": 231}, "Br": {"Vzz_1e21_V_per_m2": 31.1, "asymmetry": 0.02, "Vzz_axis": "at right angles to c (towards a neighbouring Ge)", "isotope": "79Br", "quadrupole_coupling_size_MHz": 232, "highest_NQR_line_MHz": 116}}}, "ground_state": {"method": "r²SCAN+rVV10", "program": "dft", "energy_above_hull_meV_per_atom": 20, "magnetic_order": "none"}, "notes_on_the_results": {"notes": ["Among the atoms of Br, Vzz lies along 2 different directions.", "By Löwdin's projections, Br's p orbital along the axis of Vzz holds 1.57 electrons, and the two across it 1.89 each on average. These counts move charge from anions to cations, so they compare only between sites with like neighbours, and to about 0.03 electron. In our tests such counts followed large changes of a gradient, but not always those of about 10%.", "The remaining notes are on the crystal's structure and ground state.", "In r²SCAN+rVV10, a gap as narrow as this crystal's is often half the real one, or less."]}, "run_times": {"this_property": ["r²SCAN+rVV10 single point with electric field gradients (5 atoms, 200 k-points): 5 s on 4 vCPUs (AMD EPYC).", "r²SCAN+rVV10 single point (5 atoms, 200 k-points): 7 s on 4 vCPUs (Intel Xeon).", "Together these used 48 vCPU-seconds."]}}